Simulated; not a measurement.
{"formula": "Ba3Zn6Si4TeO20", "space_group": "C2/m", "property": "Seebeck coefficient against doping and temperature", "of": {"carriers": "holes"}, "method": {"name": "Boltzmann equation at a constant relaxation time, on r²SCAN's bands with spin–orbit coupling", "program": "The DFT code and BoltzTraP2 26.3.1", "known_error": "In our only tests with gaps over 1 eV in r²SCAN, on three oxides and TiCoSb, whose gaps reach 2.2 eV, it fell short of all 14 measured coefficients, typically by a third. Our checks add no k-points between the lines that a note describes, so a value can occasionally be off by several times what they show, above all where many bands cross near an edge, as in a supercell."}, "notes": ["Each mass is that of one parabolic band with as many holes and the same conductivity or Seebeck coefficient.", "The values without an axis are for grains of all orientations side by side. In so low a symmetry the axes are the conductivity's principal ones, which are found anew at each doping and temperature.", "While one sign of carrier conducts, the coefficient depends on how the relaxation time changes with energy, and not on its length. The second set of values has scattering in proportion to the density of states, which in doped crystals missed measurements by more, nearly always falling short, and sometimes had the wrong sign.", "The highest power factor is sought among the dopings of 10¹⁷ to 10²¹ per cm³ that give the coefficient the carriers' own sign, and leave the Fermi level within 0.5 eV of the gap.", "Doping only moves the Fermi level in the static crystal's bands, which is crude at 10²¹ per cm³. Phonon drag and polarons are left out, and whether the crystal can be so doped or so heated isn't calculated.", "The remaining notes are on the crystal's structure and ground state.", "The gap in r²SCAN is typically 20 to 30% too narrow, by our tests."], "structure": {"cell": {"a": 15.968, "b": 11.499, "c": 5.139, "beta": 107.24}, "sites": [["Ba", "2a", 0, 0, 0], ["Ba", "4i", 0.2873, 0, 0.2514], ["Zn", "4h", 0, 0.3444, 0.5], ["Zn", "8j", 0.1435, 0.2798, 0.1717], ["Si", "8j", 0.1498, 0.131, 0.6575], ["Te", "2b", 0, 0.5, 0], ["O", "4i", 0.1101, 0, 0.5346], ["O", "4i", 0.4298, 0, 0.633], ["O", "8j", 0.0707, 0.3818, 0.8931], ["O", "8j", 0.09, 0.2258, 0.4488], ["O", "8j", 0.141, 0.1362, 0.9639], ["O", "8j", 0.2493, 0.3657, 0.3406]], "relaxed_in": "r²SCAN", "starting_structure": "a calculated one from the Materials Project"}, "values": {"net_doping_per_cm3": [1e+18, 1e+19, 1e+20, 1e+21], "seebeck_coefficient_microvolt_per_K": {"300 K": [671, 472, 276, 92], "600 K": [728, 530, 331, 132], "900 K": [757, 559, 360, 161]}, "seebeck_coefficient_with_scattering_by_density_of_states_microvolt_per_K": {"300 K": [641, 443, 250, 73], "600 K": [708, 510, 312, 117], "900 K": [742, 544, 346, 149]}, "seebeck_coefficient_by_axis_microvolt_per_K": {"best conducting": {"300 K": [689, 491, 293, 98], "600 K": [736, 537, 338, 135], "900 K": [760, 562, 363, 161]}, "second": {"300 K": [637, 438, 241, 69], "600 K": [706, 508, 310, 121], "900 K": [747, 548, 350, 157]}, "third": {"300 K": [628, 429, 232, 71], "600 K": [706, 508, 310, 127], "900 K": [751, 553, 355, 164]}}, "conductivity_over_relaxation_time_1e18_per_ohm_m_s": {"300 K": [0.006, 0.06, 0.59, 5.2], "600 K": [0.0049, 0.049, 0.48, 4.3], "900 K": [0.004, 0.04, 0.4, 3.6]}, "conductivity_over_relaxation_time_by_axis_1e18_per_ohm_m_s": {"best conducting": {"300 K": [0.012, 0.12, 1.2, 12], "600 K": [0.011, 0.11, 1.1, 10], "900 K": [0.0092, 0.092, 0.91, 8.3]}, "second": {"300 K": [0.0036, 0.036, 0.34, 2.1], "600 K": [0.0023, 0.023, 0.23, 1.8], "900 K": [0.0018, 0.018, 0.17, 1.5]}, "third": {"300 K": [0.0023, 0.023, 0.21, 1.2], "600 K": [0.0014, 0.014, 0.14, 1.1], "900 K": [0.0011, 0.011, 0.11, 0.93]}}, "fermi_level_below_the_valence_band_top_eV": {"300 K": [-0.14, -0.08, -0.02, 0.07], "600 K": [-0.33, -0.22, -0.09, 0.05], "900 K": [-0.54, -0.37, -0.18, 0.02]}, "conductivity_mass_in_electron_masses": {"300 K": [4.7, 4.7, 4.8, 5.4], "600 K": [5.7, 5.8, 5.8, 6.6], "900 K": [7.0, 7.0, 7.1, 7.9]}, "seebeck_mass_in_electron_masses": {"300 K": [3.9, 3.9, 3.9, 3.2], "600 K": [3.1, 3.1, 3.0, 2.6], "900 K": [2.6, 2.6, 2.5, 2.3]}, "highest_power_factor_over_relaxation_time_1e10_W_per_m_K2_s": {"300 K": 5.9, "600 K": 8.5, "900 K": 9.5}, "doping_at_that_power_factor_per_cm3": {"300 K": 4e+20, "600 K": 5e+20, "900 K": 7e+20}, "seebeck_coefficient_at_that_power_factor_microvolt_per_K": {"300 K": 168, "600 K": 185, "900 K": 191}, "gap_of_these_bands_eV": 3.47}, "ground_state": {"method": "r²SCAN", "program": "dft", "energy_above_hull_meV_per_atom": 0, "magnetic_order": "none"}, "notes_on_the_results": {"notes": ["The bands have a gap of 3.47 eV, against a gap of 3.47 eV without spin–orbit coupling.", "Within 0.3 eV of their top, the valence bands have maxima at the zone-boundary point k = (0, 0, 0.5) (one valley), at Γ (one valley, 0.11 eV lower) and at a point near k = (0.13, 0.12, 0.21) (2 valleys, 0.23 eV lower). Here k is in the reciprocal axes of the conventional cell. Valleys with a barrier of under 15 meV between them count as one. Where two bands cross, the interpolation can make the crossing look like a valley.", "The sums count the calculated bands' states within 1.2 eV of the band edges, with BoltzTraP2's limit on the Fermi function's argument (fd._FD_XMAX) set to 60. For the second set, our script finds the mean squared velocity at each energy in bins of 0.005 meV, on up to eight randomly shifted k-meshes.", "BoltzTraP2 interpolated the bands from 930 k-points that symmetry leaves distinct, and misses further points near the edges by about 1 meV. The crystal's lattice planes lie up to 9.2 Å apart, so each k-point near a band edge was put on a line of 16 across the zone, at right angles to those planes. As a check, the sums were repeated with lines of half as many, with other random shifts. That changes the given tables of Seebeck coefficients and conductivities by 1% or less, with a coefficient's size taken as at least 86 μV/K and at most 500."]}, "run_times": {"this_property": ["r²SCAN+SOC single point with band energies, 3 runs (34 atoms, 24 k-points): from 39 s (bands at 26 k-points) to 1.9 min (bands at 102 k-points) on 16 vCPUs (AMD EPYC), summing to 3.5 min.", "r²SCAN+SOC single point with band energies, 5 runs (34 atoms, 24 k-points): from 2.4 min (bands at 162 k-points) to 7.4 min (bands at 163 k-points) on 16 vCPUs (Intel Xeon), summing to 27 min.", "BoltzTraP2, band interpolation and Boltzmann transport, 2 runs (34 atoms, 14 bands): 19 s (416 irreducible k-points) and 21 s (930 irreducible k-points) on 4 vCPUs (AMD EPYC).", "BoltzTraP2, band interpolation and search for valleys (34 atoms, 14 bands, 122 irreducible k-points): 2 s on 4 vCPUs (Intel Xeon).", "Together these used 8.2 vCPU-hours."]}}